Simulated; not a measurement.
{"formula": "Ca3PtGa3Si2", "space_group": "P-62m", "property": "Bader charges", "method": {"name": "r²SCAN, with Bader's analysis of the density", "program": "our DFT code", "known_error": "In our tests on over 100 crystals, our DFT code's and VASP's mean charges of an element differed by 0.01 e in the median, and by about 0.3 e at most, in perchlorates, where our DFT code's match a calculation with all the electrons."}, "notes": ["A Bader charge is not an oxidation state: in a salt it's usually smaller, and in an alloy it also counts how the atoms share the space.", "Our own script averages the atoms' charges, and gives any maximum of the density on a bond between two like atoms of a non-metal or metalloid to those atoms.", "Electrons between the atoms, as in an electride, count as an atom's unless the density has a maximum there.", "The values leave out spin–orbit coupling."], "structure": {"cell": {"a": 6.875, "c": 4.336}, "sites": [["Ca", "3f", 0.424, 0, 0], ["Pt", "1a", 0, 0, 0], ["Ga", "3g", 0.7619, 0, 0.5], ["Si", "2d", "1/3", "2/3", 0.5]], "relaxed_in": "r²SCAN", "starting_structure": "a calculated one from the Alexandria database"}, "values": {"mean_charges_e": {"Ca": 1.34, "Pt": -1.55, "Ga": 0.06, "Si": -1.32}, "mean_basin_volumes_Å3": {"Ca": 13.2, "Pt": 27.2, "Ga": 18.4, "Si": 27.7}}, "ground_state": {"method": "r²SCAN", "program": "our DFT code", "energy_above_hull_meV_per_atom": 90, "magnetic_order": "none"}, "run_times": {"this_property": ["Our DFT code, r²SCAN single point with Bader charges (9 atoms, 588 k-points): 40 s on 4 vCPUs (Intel Xeon)."]}}